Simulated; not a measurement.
{"formula": "CaAu2SnGe", "space_group": "P4/nmm", "property": "Mössbauer parameters", "of": {"nucleus": "197Au"}, "method": {"name": "r²SCAN", "program": "dft", "known_error": "Those of linear gold(I) were 11 to 38% too small, and those of square-planar gold(III) up to 1.9 mm/s off, most of all where the measured one is near zero."}, "notes": ["Spin–orbit coupling is left out, which can move the gradients at and beside Au and Sn. In our tests it moved some heavy elements' by next to nothing, and Bi's in Bi₂Se₃ by over half.", "The line was fitted to shifts from −1.47 to +2.45 mm/s, so one outside that range may be further off."], "caution": "Some of these results are doubtful; see the notes after them.", "structure": {"origin_choice": 2, "cell": {"a": 4.445, "c": 11.243}, "sites": [["Ca", "2c", 0.25, 0.25, 0.2219], ["Au", "2a", 0.75, 0.25, 0], ["Au", "2c", 0.25, 0.25, 0.6563], ["Sn", "2b", 0.75, 0.25, 0.5], ["Ge", "2c", 0.25, 0.25, 0.8754]], "relaxed_in": "r²SCAN", "starting_structure": "a calculated one from the Open Quantum Materials Database"}, "values": {"sites": {"Au1": {"isomer_shift_mm_per_s": null, "quadrupole_splitting_mm_per_s": -0.53, "Vzz_1e21_V_per_m2": -4.98, "asymmetry": 0, "Vzz_axis": "along c"}, "Au2": {"isomer_shift_mm_per_s": null, "quadrupole_splitting_mm_per_s": -1.35, "Vzz_1e21_V_per_m2": -12.7, "asymmetry": 0, "Vzz_axis": "along c (towards a neighbouring Ge)"}}}, "ground_state": {"method": "r²SCAN", "program": "dft", "energy_above_hull_meV_per_atom": 39, "magnetic_order": "none"}, "notes_on_the_results": {"notes": ["The parameters are for atoms at rest. Velocities are for the γ ray of 77.3 keV. The splitting has the sign of eQVzz, for the ground level's tabulated quadrupole moment Q of +547 mb (Stone, IAEA, INDC(NDS)-0833, 2021). A site's number counts its element's sites in the structure's order.", "At Au1 the isomer shift comes out as +2.26 mm/s.", "At Au1, a coarser mesh of k-points changes the quadrupole splitting by 0.03 mm/s.", "At Au2 the isomer shift comes out as +3.70 mm/s.", "By Löwdin's projections in the DFT code, Au1's d orbitals hold 9.62 electrons, and dxy + dx²−y² − (dxz + dyz)/2 − dz² is +0.02, with z along the axis of Vzz; Au2's d orbitals hold 9.62 electrons, and dxy + dx²−y² − (dxz + dyz)/2 − dz² is +0.04, with z along the axis of Vzz. These counts move charge from anions to cations, so they compare only between sites with like neighbours, and to about 0.03 electron. A positive imbalance makes Vzz more positive, but uneven p orbitals, which aren't counted, often outweigh it.", "The isomer shift is against a source in Pt, from the density at the nucleus by a straight line that is fitted to the measured shifts of 12 sites. It misses those by nearly a fifth of their range, so the shift isn't given as a value."]}, "run_times": {"this_property": ["r²SCAN single point with electric field gradients (10 atoms, 1,690 k-points): 2.0 min on 4 vCPUs (Intel Xeon).", "r²SCAN single point with electric field gradients on a coarser k-mesh as a check (10 atoms, 784 k-points): 49 s on 4 vCPUs (Intel Xeon).", "r²SCAN single point (10 atoms, 384 k-points): 35 s on 4 vCPUs (AMD EPYC).", "Together these used 14 vCPU-minutes."]}}